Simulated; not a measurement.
{"formula": "Gd2Ge2O7", "space_group": "C2/m", "property": "surface energy and band edges", "of": {"face": "(0 0 1)", "terminations": ["O, with Ge at 0.43 Å beneath it as cut", "Ge, with O at 0.66 Å beneath it as cut"]}, "method": {"name": "r²SCAN on a slab, with HSE06 for the band edges that are marked so", "program": "dft"}, "notes": ["The cut breaks 9.1 Ge–O (1.74 to 1.76 Å) bonds per nm², for the two new faces together.", "The slab's two sides differ, so its energy and stress are their means, and any pair of numbers is in the order of the terminations.", "The slab is bare and stoichiometric. A learned potential (PET-OMat, with Tb for Gd) chose its cut and starting positions, from which r²SCAN relaxed it, with its middle held.", "The remaining notes are on the crystal's structure and ground state.", "The gap in r²SCAN is typically 20 to 30% too narrow, by our tests.", "r²SCAN can choose the wrong magnetic order, or give one to a crystal that really has none."], "caution": "Some of these results are doubtful; see the notes after them.", "values": {"mean_surface_energy_J_per_m2": null, "ionisation_energy_eV": null, "electron_affinity_eV": null}, "structure": {"cell": {"a": 7.114, "b": 9.245, "c": 4.968, "beta": 101.85}, "sites": [["Gd", "4g", 0, 0.3043, 0], ["Ge", "4i", 0.2268, 0, 0.4124], ["O", "2c", 0, 0, 0.5], ["O", "4i", 0.3937, 0, 0.7232], ["O", "8j", 0.2405, 0.1559, 0.2171]], "relaxed_in": "r²SCAN", "starting_structure": "a calculated one from the Alexandria database", "slab": {"atoms": 55, "thickness_A": 24.3, "surface_cell": {"a": 5.83, "b": 5.83, "gamma": 104.8}}}, "ground_state": {"method": "r²SCAN", "program": "dft", "energy_above_hull_meV_per_atom": 18, "magnetic_order": "antiferromagnetic"}, "notes_on_the_results": {"notes": ["The slab, or the cell that it's set against, may not have kept the crystal's state of spins and orbitals, since the slab has under a quarter of that cell's gap. So its figures are unreliable, and none is given as a value.", "The remaining notes are on the crystal's structure and ground state.", "The crystal lies 18 meV per atom above another structure of this formula, one from OQMD in space group P4_12_12.", "Another structure of this formula, a measured one (COD 1528084) in space group P1, lies 11 meV per atom below the crystal."], "on_the_method": {"known_error": "None applies, since it gives no value."}}, "run_times": {"this_property": ["The learned potential PET-OMat, first guess at the structure, which DFT may not use (11 atoms): 17 s on 4 vCPUs (Intel Xeon).", "The learned potential PET-OMat, screening and relaxations of candidate slabs, 3 runs (at most 96 atoms): from 88 s (1 face) to 8.6 min (14 faces) on 16 vCPUs, summing to 13 min.", "r²SCAN relaxation in a fixed cell, 8 runs (spin-polarised, cell with vacuum): from 41 s (22 atoms, 12 k-points, 6 steps) to 7.4 min (110 atoms, 12 k-points, 7 steps) on 16 vCPUs (Intel Xeon), summing to 23 min.", "r²SCAN single point, 14 runs (spin-polarised): from 14 s (11 atoms, 175 k-points) to 7.9 min (110 atoms, 16 k-points, cell with vacuum) on 16 vCPUs (Intel Xeon), summing to 26 min.", "r²SCAN single point, 4 runs (spin-polarised): from 12 s (11 atoms, 80 k-points) to 56 s (33 atoms, 6 k-points, cell with vacuum) on 4 vCPUs, summing to 2.0 min.", "r²SCAN single point with band energies, 4 runs (spin-polarised, cell with vacuum): from 96 s (33 atoms, 20 k-points, bands at 38 k-points) to 11 min (110 atoms, 16 k-points, bands at 14 k-points) on 16 vCPUs (Intel Xeon), summing to 20 min.", "r²SCAN single point with band energies, 2 runs (11 atoms, bands at 1 k-point, spin-polarised): 12 s (36 k-points) and 15 s (54 k-points) on 4 vCPUs (Intel Xeon).", "HSE06 single point with band energies (11 atoms, 36 k-points, bands at 2 k-points, spin-polarised): 33 s on 16 vCPUs (Intel Xeon).", "HSE06 single point, 4 runs (spin-polarised, cell with vacuum): from 53 s (22 atoms, 9 k-points) to 9.1 min (66 atoms, 6 k-points) on 16 vCPUs, summing to 14 min.", "Together these used 26 vCPU-hours.", "These runs were for 4 cuts of its faces together."]}}